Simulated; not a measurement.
{"formula": "Sb2Te", "space_group": "P-3m1", "property": "dilute substitutional solute", "of": {"solute": "Ag"}, "method": {"name": "r²SCAN+rVV10 supercell, relaxed in a fixed cell and corrected for its strain", "program": "dft", "known_error": "In pure non-magnetic metals, plain r²SCAN missed 22 measured heats of solution by 0.13 eV on average and up to 0.5, 32 changes of volume by 0.6 Å³ and up to 3.8, with transition metals' the worst, and 18 bindings with a vacancy by 0.07 eV and up to 0.2, and all three heats at saturation were 0.3 to 0.7 eV too high; no compound was checked."}, "notes": ["One atom of Ag took the place of one of Sb or Te in a supercell of 63 atoms that repeats every 11.4 Å, and the atoms were relaxed in the fixed cell. Each of five unlike sites was calculated.", "An element's sites are numbered in the order in which the structure lists them.", "The values leave out spin–orbit coupling."], "caution": "Some of these results are doubtful; see the notes after them.", "structure": {"cell": {"a": 4.31, "c": 17.787}, "sites": [["Sb", "2c", 0, 0, 0.3489], ["Sb", "2d", "1/3", "2/3", 0.11], ["Sb", "2d", "1/3", "2/3", 0.4343], ["Te", "1a", 0, 0, 0], ["Te", "2d", "1/3", "2/3", 0.7948]], "relaxed_in": "r²SCAN+rVV10", "starting_structure": "a calculated one from the Materials Project"}, "values": {"replaces": "Sb", "site": ["Sb", "2d", "1/3", "2/3", 0.11], "heat_of_solution_from_its_element_eV": -0.16, "chemical_potential_of_the_replaced_atom_for_that_heat_from_its_element_eV": 0.0, "heat_of_solution_at_saturation_eV": -0.16, "change_of_volume_Å3_per_solute_atom": -14.2}, "ground_state": {"method": "r²SCAN+rVV10", "program": "dft", "energy_above_hull_meV_per_atom": 6, "magnetic_order": "none"}, "notes_on_the_results": {"notes": ["Its heat of solution on Sb2 is −0.16 eV, counted from fcc Ag (space group Fm-3m), so dissolving it gives off heat. That is for the growth of the host that favours the solute most, with a chemical potential, counted from the element at 0 K, of 0.00 eV for Sb, in equilibrium with elemental Sb. The heat would be 0.97 eV on Sb1, 1.01 eV on Te1, 1.08 eV on Te2 and 1.26 eV on Sb3, in the growth that favours each. None of the compounds of Ag that were calculated would form first in that growth, so the heat at saturation is the same. With little or no cost even then, it may dissolve far beyond the dilute limit, or form a compound that isn't listed.", "With the Ag on Sb2, relaxing moves the nearest atoms: 6 Te by 0.06 Å inwards. The Ag ends 0.12 Å off the site, and as nearest neighbours has 6 Te at 2.89 to 3.18 Å. By the cell's stress and the host's bulk modulus, each atom of Ag would shrink the crystal by 14.2 Å³, or 45% of a mean atom's volume. For the fixed cell's strain, 0.01 eV has been taken off its energy there. The solute is set against the supercell relaxed without it, which lies 0.02 eV above the undistorted crystal. The Ag has next to no moment.", "On Sb1 the Ag would change the volume by −14.0 Å³, and has 3 Sb at 2.83 Å. On Te1 it would change the volume by −16.0 Å³, and has 6 Sb at 2.95 Å. On Te2 it would change the volume by −19.7 Å³, and has 6 Sb at 2.89 to 3.17 Å. On Sb3 it would change the volume by −15.6 Å³, and has 6 Sb at 2.81 to 3.31 Å.", "No site between the atoms was calculated. Each cell was relaxed again after the Ag had been pushed 0.3 Å off its place, so that no symmetry could hold it. That gained no more than 0.02 eV. A lower form may still have been missed. Zero-point motion and the entropy of vibrations are left out.", "Only the neutral solute was calculated. The host's bands only touch or overlap slightly, so the real crystal may have a gap, and a charged solute may then cost less.", "The remaining notes are on the crystal's structure and ground state.", "The ground state's bands, in r²SCAN+rVV10, touch or overlap only slightly, and that functional can close a real gap."]}, "run_times": {"this_property": ["Choice of a supercell: 4 s on 16 vCPUs (Intel Xeon).", "r²SCAN+rVV10 single point, 3 runs (9 atoms, 168 k-points): 12 to 13 s each on 4 vCPUs (AMD EPYC), summing to 38 s.", "r²SCAN+rVV10 single point, 15 runs (63 atoms): from 34 s (9 k-points, spin-polarised) to 2.3 min (24 k-points, spin-polarised) on 16 vCPUs (AMD EPYC), summing to 16 min.", "r²SCAN+rVV10 relaxation in a fixed cell, 16 runs (63 atoms, 9 k-points): from 47 s (6 steps) to 3.9 min (spin-polarised, 6 steps) on 16 vCPUs (AMD EPYC), summing to 24 min.", "Together these used 11 vCPU-hours.", "Its runs, timed or not, include those on the perfect crystal, but not any shared ones behind its elements' energies and its competing phases."]}}